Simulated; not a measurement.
{"formula": "MgGaBO4", "space_group": "Cmcm", "property": "effective masses", "method": {"name": "r²SCAN without spin–orbit coupling or phonons, as the bare bands' conductivity masses, averaged over each edge's carriers at 300 K", "program": "The DFT code and BoltzTraP2 26.3.1", "known_error": "In our tests against HSE06 with spin–orbit coupling, r²SCAN's mean masses were 8% off for the electrons of 12 semiconductors and 13% off for the holes of nine, which were mostly too light."}, "notes": ["A carrier's mass is the harmonic mean over directions.", "The distance to the next band is the least at one k-point, among the states within 0.1 eV of the edge.", "Coordinates of k are in the reciprocal axes of the conventional cell.", "The remaining notes are on the crystal's structure and ground state.", "The gap in r²SCAN is typically 20 to 30% too narrow, by our tests."], "caution": "The crystal's structure or ground state is in some doubt; see the notes after the results.", "values": {"electron_mass_mₑ": 0.41, "electron_masses_by_direction_mₑ": {"along c": 0.3, "along b": 0.49, "along a": 0.52}, "electron_density_of_states_mass_mₑ": 0.42, "effective_density_of_conduction_states_at_300_K_per_cm3": 6.7e+18, "conduction_bottom_at": "Γ", "distance_to_the_next_conduction_band_eV": 1.86, "hole_mass_mₑ": 2.0, "hole_masses_by_direction_mₑ": {"along a": 0.97, "along c": 2.8, "along b": 11}, "hole_density_of_states_mass_mₑ": 2.9, "effective_density_of_valence_states_at_300_K_per_cm3": 1.2e+20, "valence_top_at": "zone-boundary point k = (0, 1, 0)", "distance_to_the_next_valence_band_eV": 0.28}, "structure": {"cell": {"a": 5.386, "b": 8.219, "c": 5.667}, "sites": [["Mg", "4a", 0, 0, 0], ["Ga", "4c", 0, 0.3483, 0.25], ["B", "4c", 0, 0.6474, 0.25], ["O", "8f", 0, 0.2493, 0.5413], ["O", "8g", 0.2208, 0.5286, 0.25]], "relaxed_in": "r²SCAN", "starting_structure": "a calculated one from the Alexandria database"}, "ground_state": {"method": "r²SCAN", "program": "dft", "energy_above_hull_meV_per_atom": 98, "magnetic_order": "none"}, "notes_on_the_results": {"notes": ["The remaining notes are on the crystal's structure and ground state.", "The crystal lies 98 meV per atom above another structure of this formula, one from the Materials Project in space group Pnma."]}, "run_times": {"this_property": ["r²SCAN single point with band energies, 2 runs (14 atoms, 72 k-points): 18 s (bands at 83 k-points) and 20 s (bands at 100 k-points) on 4 vCPUs (Intel Xeon).", "r²SCAN single point with band energies, 4 runs (14 atoms, 72 k-points): from 5 s (bands at 250 k-points) to 11 s (bands at 320 k-points) on 16 vCPUs, summing to 28 s.", "BoltzTraP2, band interpolation and Boltzmann transport (14 atoms, 3 bands, 660 irreducible k-points): 29 s on 4 vCPUs (AMD EPYC).", "Together these used 12 vCPU-minutes."]}}